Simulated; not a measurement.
{"formula": "Sr3ZnO4", "space_group": "Cmmm", "property": "relaxed structure and formation energy", "method": {"name": "r²SCAN", "program": "dft", "known_error": "On oxides and halides in our tests, it missed measured formation enthalpies by 0.07 eV per atom and volumes by 1% on average. Its competing phases and elements may have used one too. Put on one zero, their energies agreed within 0.13 meV per atom in nine of ten, but about one magnetic run in fifty ended in another state."}, "notes": ["The hull is built from a list of measured and predicted phases of these elements, in the same method. Most of those were relaxed by a learned potential and then loosely by DFT, which in a few left the potential's cell as it was.", "A label such as Sr1 counts that element's sites, in the structure's order.", "The formation energy is relative to fcc Sr (ferromagnetic in r²SCAN, unlike the real metal; the moments lower that metal by about 8 meV per Sr atom), hcp Zn and O₂ molecules.", "The gap in r²SCAN is typically 20 to 30% too narrow, by our tests."], "caution": "Some of these results are doubtful; see the notes after them.", "values": {"formation_energy_eV_per_atom": -2.457, "energy_above_hull_meV_per_atom": 192, "cohesive_energy_eV_per_atom": 4.73, "band_gap_eV": 2.54, "gap_is_direct": true, "least_direct_gap_eV": 2.54, "density_g_per_cm3": 5.24, "volume_Å3_per_atom": 15.55, "magnetic_order": "none", "dimensions_of_bonding": 3, "is_polar": false, "nearest_neighbours_Å": {"Zn–O": 2.24, "Sr–O": 2.43}, "neighbours": {"Sr1": "6 O (2 at 2.43 and 4 at 2.64 Å) [SrO₆ octahedron, angles 80 to 100°]", "Sr2": "6 O (4 at 2.44 and 2 at 2.64 Å) [SrO₆ octahedron]", "Zn": "4 O at 2.24 Å [ZnO₄ square, angles 81 to 99°]", "O1": "2 Zn at 2.24 Å (99° apart) and 4 Sr at 2.64 Å", "O2": "5 Sr (1 at 2.43 and 4 at 2.44 Å)"}, "shortest_distances_of_other_pairs_Å": {"Sr–Sr": 3.41, "Zn–Zn": 3.41, "Sr–Zn": 3.47}, "lowest_mixture_of_other_formulas": [{"formula": "SrO", "space_group": "Fm-3m", "share_of_atoms": 0.5, "formation_energy_eV_per_atom": -2.976, "structure_is_from": "the Materials Project"}, {"formula": "SrZnO2", "space_group": "Pnma", "share_of_atoms": 0.5, "formation_energy_eV_per_atom": -2.323, "structure_is_from": "the Materials Project"}], "energy_above_that_mixture_meV_per_atom": 192}, "structure": {"cell": {"a": 6.946, "b": 10.49, "c": 3.414}, "sites": [["Sr", "2a", 0, 0, 0], ["Sr", "4f", 0.25, 0.25, 0.5], ["Zn", "2b", 0.5, 0, 0], ["O", "4h", 0.2903, 0, 0.5], ["O", "4i", 0, 0.2312, 0]], "relaxed_in": "r²SCAN", "before_relaxation": {"source": "a guess, made by putting other elements into a known structure and scaling its cell", "space_group": "Cmmm", "cell": {"a": 7.012, "b": 9.952, "c": 3.532}, "sites": [["Sr", "2a", 0, 0, 0], ["Sr", "4f", 0.25, 0.25, 0.5], ["Zn", "2b", 0.5, 0, 0], ["O", "4h", 0.2473, 0, 0.5], ["O", "4i", 0, 0.2474, 0]]}}, "notes_on_the_results": {"notes": ["DFT reaches this structure both by itself and after a learned potential has taken the relaxation's first steps. Its relaxation looked for no distortion of lower symmetry, except any that an order of spins or orbitals brings. A separate calculation of its harmonic phonons, in the same method, gave an imaginary mode. That may mean that the crystal would distort at 0 K. These values are for the structure as given.", "Through its 6 O, Sr1 shares edges with 10 Sr and 2 Zn, and corners with 4 Zn. Through its 6 O, Sr2 shares edges with 8 Sr, and corners with 6 Sr (Sr–O–Sr 168 to 171°) and 4 Zn. Through its 4 O, Zn shares edges with 2 Sr and 2 Zn, and corners with 12 Sr.", "Another structure of this formula, one built by analogy in space group Pm-3m, lies 41 meV per atom above the crystal.", "No moments survive from a start with parallel spins.", "The band gap is direct, at Γ."]}, "run_times": {"relaxation_and_ground_state": ["The learned potential PET-MAD, first guess at the structure, which DFT may not use (8 atoms): 13 s on 4 vCPUs (AMD EPYC).", "r²SCAN single point, 3 runs (8 atoms): from 8 s (105 k-points, spin-polarised) to 8 s (324 k-points) on 4 vCPUs (AMD EPYC), summing to 24 s.", "r²SCAN relaxation, 2 runs (8 atoms): 9 s (54 k-points, 8 steps) and 10 s (105 k-points, 5 steps) on 4 vCPUs (AMD EPYC).", "r²SCAN single point with band energies, 2 runs (8 atoms, 80 k-points): 6 s (bands at 15 k-points) and 9 s (bands at 81 k-points) on 4 vCPUs (AMD EPYC).", "Together these used 4.7 vCPU-minutes."]}}